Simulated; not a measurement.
{"formula": "Ba5Au4In", "space_group": "P4/mmm", "property": "Bader charges", "method": {"name": "r²SCAN, with Bader's analysis of the density", "program": "our DFT code", "known_error": "In our tests on over 100 crystals, our DFT code's and VASP's mean charges of an element differed by 0.01 e in the median, and by about 0.3 e at most, in perchlorates, where our DFT code's match a calculation with all the electrons."}, "notes": ["Sites are numbered by element in the order of the structure's list, and are given only where an element's atoms differ by 0.05 e or more.", "A Bader charge is not an oxidation state: in a salt it's usually smaller, and in an alloy it also counts how the atoms share the space.", "Our own script averages the atoms' charges, and gives any maximum of the density on a bond between two like atoms of a non-metal or metalloid to those atoms.", "Electrons between the atoms, as in an electride, count as an atom's unless the density has a maximum there.", "The values leave out spin–orbit coupling."], "values": {"mean_charges_e": {"Ba": 1.21, "Au": -1.23, "In": -1.1}, "charges_of_unlike_sites_e": {"Ba1": 1.24, "Ba2": 1.23, "Ba3": 1.16}, "mean_basin_volumes_Å3": {"Ba": 28.1, "Au": 36.5, "In": 44.0}}, "structure": {"cell": {"a": 4.007, "c": 20.57}, "sites": [["Ba", "1a", 0, 0, 0], ["Ba", "2g", 0, 0, 0.1928], ["Ba", "2g", 0, 0, 0.3865], ["Au", "2h", 0.5, 0.5, 0.0962], ["Au", "2h", 0.5, 0.5, 0.289], ["In", "1d", 0.5, 0.5, 0.5]], "relaxed_in": "r²SCAN", "starting_structure": "a calculated one from the Alexandria database"}, "ground_state": {"method": "r²SCAN", "program": "our DFT code", "energy_above_hull_meV_per_atom": 36, "magnetic_order": "none"}, "run_times": {"this_property": ["Our DFT code, r²SCAN single point with Bader charges (10 atoms, 324 k-points): 37 s on 4 vCPUs (AMD EPYC)."]}}